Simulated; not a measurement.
{"formula": "Ca3RuO6", "space_group": "R-3", "property": "magnetic ground state among collinear orders", "method": {"name": "r²SCAN", "program": "dft", "known_error": "On oxides and halides that come out as metals without a U in our tests, it told rightly whether a magnet has a net moment or is an antiferromagnet in 25 of 44, and gave moments to 32 of 38 that have no magnetic order."}, "notes": ["The moments are spins alone, and a site's is that within a sphere whose radius is about 0.4 of its atom's shortest bond. That holds only a third to three quarters of a 4d or 5d ion's spin.", "A label such as Ru1 counts that element's sites, in the structure's order.", "The polarisation is averaged over about 0.1 eV.", "Without a U, r²SCAN can turn an insulating oxide or halide with moments into a metal.", "r²SCAN can give a metal moments that are too large, or that the real one lacks, and can choose the wrong order."], "caution": "Some of these results are doubtful; see the notes after them.", "structure": {"cell": {"a": 9.33, "c": 10.863}, "sites": [["Ca", "18f", 0.0423, 0.2693, 0.2023], ["Ru", "3a", 0, 0, 0], ["Ru", "3b", 0, 0, 0.5], ["O", "18f", 0.0265, 0.1843, 0.4032], ["O", "18f", 0.027, 0.1791, 0.8964]], "relaxed_in": "r²SCAN", "starting_structure": "a calculated one from the Open Quantum Materials Database"}, "values": {"magnetic_order": "ferromagnetic", "kind_of_order_is_decided_in_this_method": true, "net_moment_μB_per_formula_unit": 2.0, "magnetisation_T": 0.17, "site_moments_μB": {"Ru1": 1.17, "Ru2": 1.05, "O1": 0.06, "O2": 0.07}, "spin_polarisation_at_fermi_level_percent": 100, "whole_band_gap_of_the_insulating_spin_eV": 1.61, "list_of_orders": [{"order": "parallel spins", "energy_meV_per_magnetic_atom": 0}, {"order": "spins opposed in half of the Ru1–Ru2 pairs at 5.43 Å, 1/6 at 5.68 Å and 1/3 of the Ru1–Ru1 pairs at 6.49 Å", "energy_meV_per_magnetic_atom": 11.6}, {"order": "spins opposed in all of the Ru1–Ru2 pairs at 5.43 Å, 1/3 at 5.68 Å and 2/3 of the Ru1–Ru1 pairs at 6.49 Å", "energy_meV_per_magnetic_atom": 26}]}, "ground_state": {"method": "r²SCAN", "program": "dft", "energy_above_hull_meV_per_atom": 10}, "notes_on_the_results": {"notes": ["By their coarse meshes of k-points, the list's energies can be several meV off.", "This is the lowest state found from 11 collinear starts. The list's distances and energies, per Ru, are from rougher runs with fewer k-points, on the structure relaxed from parallel spins. With the two compared states relaxed and with the full k-points, the best other state of short period lies 16.8 meV per Ru higher. An order that turns over less often, as with two layers up and two down, lies closer to parallel spins, at +11.4 meV per Ru with the full k-points, but isn't counted as the best other state. The list leaves out further states, from +28 up.", "The Ru ions lie on a symmetry axis and, by a rough count from the net moment, may have their d level partly filled. Uniform strains that split it led to no clearly lower state, but no run started from a Jahn–Teller distortion that alternates from ion to ion. So r²SCAN could have missed a gap that needs such a distortion, or an order of the orbitals or charges.", "It is a half-metal, with its gap in the minority spin.", "The ground state leaves out spin–orbit coupling, which is strong on Ru, and can change or remove the moments, and with them the order and any gap."]}}